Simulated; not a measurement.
{"formula": "C4H20MnN4O18V6", "space_group": "P-1", "property": "orbital make-up of the electronic states", "method": {"name": "r²SCAN+U+rVV10 (U = 1.7 eV on Mn and 1 eV on V), with Löwdin's projections of the states", "program": "our DFT code", "known_error": "In our tests on eleven compounds of Cr to Ni, VASP's U, which acts on other orbitals than our DFT code's, gave the d states 1 to 9 points more of the valence edge, in one made the lowest empty state another band's, and moved the d states' centre up by up to 0.4 eV and the anion's p down by up to 0.6 in the five where those were compared, while another choice of orbitals often changes a share by 10 to 60% of itself."}, "notes": ["Our DFT code projects the states on free atoms' orbitals, made orthogonal by Löwdin's method, and our own script averages over energy, so counts and shares are approximate.", "A shell's centre is the mean energy of the middle 80% of its filled states, over all its element's atoms, and its marks are the means around their 10% and 90% points. Its count includes its share of the bonds, so a formally empty shell has one too.", "Energies are from the valence-band top, and states are counted down to −12 eV. A shell may have gaps between its marks, so its centre is a mean and needn't be a level. Weight in a distant band can pull a mark far out, and the centre too.", "The U lowers the filled states of the shell that it acts on and raises the empty ones, so these figures depend on its size.", "The shares of the highest filled and the lowest empty state are means over any states that are degenerate with them. Those within 0.3 eV can differ, since a flatter band nearby can outweigh that state.", "The rest of the states lies in shells that aren't named, such as most elements' outer s, or in no orbital, as between the atoms. Most metals' empty p shells aren't projected on, so their neighbours' counts and shares take in part of that weight.", "The remaining notes are on the crystal's structure and ground state.", "In our tests on oxides, the gap in r²SCAN with a U missed measured ones by 0.5 eV on average, and was about as often too wide as too narrow.", "r²SCAN+U+rVV10 can choose the wrong magnetic order, or give one to a crystal that really has none."], "caution": "Some of these results are doubtful; see the notes after them.", "structure": {"cell": {"a": 8.007, "b": 8.363, "c": 8.714, "alpha": 77.78, "beta": 63.49, "gamma": 83.6}, "sites": [["N", "2i", 0.28, 0.6671, 0.2088], ["N", "2i", 0.3181, 0.3639, 0.8226], ["H", "2i", 0.1595, 0.7164, 0.2015], ["H", "2i", 0.2346, 0.2843, 0.9362], ["H", "2i", 0.245, 0.5737, 0.3166], ["H", "2i", 0.234, 0.4128, 0.7629], ["H", "2i", 0.2878, 0.8765, 0.3016], ["H", "2i", 0.3558, 0.6175, 0.0972], ["H", "2i", 0.3598, 0.4588, 0.8557], ["H", "2i", 0.4261, 0.1758, 0.6787], ["H", "2i", 0.4492, 0.6393, 0.4174], ["H", "2i", 0.4596, 0.8664, 0.0875], ["Mn", "1a", 0, 0, 0], ["V", "2i", 0.0241, 0.7133, 0.7443], ["V", "2i", 0.1737, 0.2285, 0.5345], ["V", "2i", 0.4151, 0.7915, 0.7554], ["C", "2i", 0.3872, 0.7958, 0.2185], ["C", "2i", 0.4799, 0.276, 0.7042], ["O", "2i", 0.014, 0.2164, 0.4469], ["O", "2i", 0.0544, 0.4686, 0.1608], ["O", "2i", 0.0719, 0.1603, 0.7496], ["O", "2i", 0.0828, 0.1641, 0.1078], ["O", "2i", 0.2308, 0.4187, 0.5027], ["O", "2i", 0.2695, 0.7149, 0.683], ["O", "2i", 0.2856, 0.9163, 0.8908], ["O", "2i", 0.381, 0.1121, 0.4242], ["O", "2i", 0.4798, 0.6331, 0.8668]], "relaxed_in": "r²SCAN+U+rVV10 (U = 1.7 eV on Mn and 1 eV on V)", "starting_structure": "a measured one from the Crystallography Open Database"}, "values": {"filled_shells": {"N 2p": {"electrons_per_atom": 3.9, "centre_eV": -7.76, "lower_mark_eV": -9.7, "upper_mark_eV": -4.0}, "H 1s": {"electrons_per_atom": 0.5, "centre_eV": -6.79, "lower_mark_eV": -10.1, "upper_mark_eV": -3.9}, "Mn 3d": {"electrons_per_atom": 5.1, "centre_eV": -2.09, "lower_mark_eV": -4.6, "upper_mark_eV": -0.1}, "V 3d": {"electrons_per_atom": 2.9, "centre_eV": -4.13, "lower_mark_eV": -5.2, "upper_mark_eV": -2.6}, "C 2p": {"electrons_per_atom": 2.9, "centre_eV": -5.79, "lower_mark_eV": -9.3, "upper_mark_eV": -3.5}, "O 2p": {"electrons_per_atom": 4.8, "centre_eV": -3.2, "lower_mark_eV": -5.0, "upper_mark_eV": -1.6}}, "shares_within_0.3_eV_of_the_valence_band_top_percent": {"Mn 3d": 55, "O 2p": 25, "V 3d": 15, "the rest": 6}, "shares_within_0.3_eV_of_the_conduction_band_bottom_percent": {"V 3d": 77, "O 2p": 18, "Mn 3d": 1, "H 1s": 1, "the rest": 3}, "shares_of_the_highest_filled_state_percent": {"Mn 3d": 54, "O 2p": 27, "V 3d": 13, "the rest": 6}, "shares_of_the_lowest_empty_state_percent": {"V 3d": 80, "O 2p": 16, "the rest": 4}, "other_spins_edge_below_the_valence_band_top_eV": 1.2, "other_spins_edge_above_the_conduction_band_bottom_eV": 0.06, "top_and_bottom_have_opposite_spins": false}, "ground_state": {"method": "r²SCAN+U+rVV10", "program": "our DFT code", "energy_above_hull_meV_per_atom": 110, "magnetic_order": "ferromagnetic", "kind_of_order_is_decided_in_this_method": false}, "notes_on_the_results": {"notes": ["What a shell has below the lowest energy that is counted, as in the 2s bands of N, O and F, is left out, so its count can be short. That limit may run through a band here, so the marks and centres of H 1s may depend on it.", "The remaining notes are on the crystal's structure and ground state.", "The magnetic order is undecided, since the lowest states are too close to rank with confidence. The spins lie 8.0 Å or more apart and hardly couple, so they would be paramagnetic at all but the lowest temperatures."]}, "run_times": {"this_property": ["Our DFT code, r²SCAN+U+rVV10 single point with density of states (53 atoms, 48 k-points, 448-point k-mesh for the density of states, spin-polarised): 4.8 min on 16 vCPUs (AMD EPYC)."]}}